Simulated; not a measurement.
{"material": "Nb₃Au on 4H-SiC(0001)", "family": "contacts to silicon carbide", "design": {"semiconductor": "4H-SiC", "face": "(0001)", "contact": "Nb3Au"}, "name": "Nb₃Au on 4H-SiC(0001)", "semiconductor": "4H-SiC", "semiconductor_face": "(0001)", "contact": "Nb3Au", "contact_structure": "relaxed from COD 1510254", "contact_space_group": "Pm-3n", "spin": "none, so any magnetic order is left out", "terminating_element": null, "segregated_element": null, "method": "Periodic cells of alternating semiconductor and contact, each with two interfaces and its own orientation of the contact, which takes the strain. The learned potential PET-MAD chose each cell's endings and arrangement. Our DFT code then relaxed all but the semiconductor's middle in r²SCAN (PAW, 480 eV). A barrier joins r²SCAN's Fermi level to the bulk's HSE06 band edges through the electrostatic potential in that middle, with spin–orbit coupling in the valence edge. It is the named face's, and the interface energy is the mean of that face's and the opposite one's. The interface energy is against the bulk semiconductor and the strained contact, whose strain energy is the learned potential's, at the chemical potentials given, which are in the middle of any range that is left free, and against the pure element for any added atoms. That with no reservoir has each cell at the potentials that favour it least, of those that the two crystals allow. A relaxation has settled once its forces are under 0.12 eV/Å and the next step promises under 0.03 eV, or once they are under 0.35 eV/Å and two steps have gained under 0.03 eV.", "check_against_measurements": {"summary": "This method failed its comparison with measurements on such contacts. Against 8 published barriers of cleanly laid or reacted contacts on bare 6H-SiC, it was 0.39 eV off (root mean square), and 0.18 eV too high on average. Seven more, on oxygen-covered 3C-SiC, were 0.71 eV too low. Over all 15, the difference between two contacts was 0.51 eV off, which is worse than the 0.41 eV of predicting none, and had the right sign in only 12 of 23 pairs that differ by 0.2 eV or more. Most compounds, and interface energies, are unchecked. The calculated gaps are 0.11 to 0.14 eV under the measured ones in Hara's thesis (Kyoto University). So these values are this method's, and aren't known to be a real contact's.", "properties": {}}, "notes": ["with one cell, the barrier is that of the arrangement found, and another search could give a different one", "on this polar face the barrier is rough, as the potential's slope in the semiconductor's middle is followed in a straight line to the face", "every interface is clean and at 0 K; the search lets the outer 3 to 4 Å of each crystal mix, which for a reactive metal can take up most or all of the contact, as that may be only 11 Å thick", "the search is short and can miss the lowest arrangement, and the barriers have no image lowering or band bending", "the k-mesh is shifted to leave out the zone's centre, so states at a band's very edge aren't sampled; a negative barrier means that the Fermi level lies in the band, and its size is rough", "VASP supplied the band edges' small steps from the k-mesh to the true extrema, and the spin–orbit shift", "the search could add or remove outer atoms, so the element that meets the contact needn't be the one that usually ends this face"], "electron_barrier_eV": 0.85, "hole_barrier_eV": 2.28, "hse06_band_gap_eV": 3.14, "interface_energy_J_per_m2": 1.7, "interface_energy_with_no_reservoir_J_per_m2": 1.79, "values_are": "means over the cells", "cells_without_a_result": 0, "barrier_standard_error_eV": 0.27, "barrier_standard_error_is": "from the 0.27 eV by which such a contact's cells usually scatter", "chemical_potentials_against_the_elements_eV": {"Si": -0.36, "C": -0.36, "Nb": -0.09, "Au": -0.26}, "cells": [{"contact_face": "(210)", "contact_strains_percent": [5.5, 2.1], "area_angstrom2": 65.5, "formula": "C72Au11Nb37Si73", "electron_barrier_eV": 0.85, "hole_barrier_eV": 2.28, "interface_energy_J_per_m2": 1.7, "rough_electron_barrier_at_the_opposite_face_eV": 1.49, "k_mesh": [6, 2, 1], "largest_force_eV_per_angstrom": 0.082, "relaxation_settled": true, "thickest_mixed_layer_angstrom": 0.0, "contact_atoms": 48, "contact_atoms_over_3.6_angstrom_from_the_semiconductors": 31, "structure_from_the_learned_potential": {"lattice_angstrom": [[0.0, 5.327, 0.0], [-12.303, 0.0, 0.0], [-2.01, -1.508, 36.327]], "species": ["Nb", "Nb", "Nb", "Au", "Nb", "Nb", "Au", "Nb", "Au", "Nb", "Nb", "Nb", "Nb", "Nb", "Si", "C", "C", "C", "C", "C", "C", "C", "C", "Si", "Si", "Si", "Si", "Si", "Si", "Si", "Si", "C", "C", "C", "C", "C", "C", "C", "C", "Si", "Si", "Si", "Si", "Si", "Si", "Si", "Si", "C", "C", "C", "C", "C", "C", "C", "C", "Si", "Si", "Si", "Si", "Si", "Si", "Si", "Si", "C", "C", "C", "C", "C", "C", "C", "C", "Si", "Si", "Si", "Si", "Si", "Si", "Si", "Si", "C", "C", "C", "C", "C", "C", "C", "C", "Si", "Si", "Si", "Si", "Si", "Si", "Si", "Si", "C", "C", "C", "C", "C", "C", "C", "C", "Si", "Si", "Si", "Si", "Si", "Si", "Si", "Si", "C", "C", "C", "C", "C", "C", "C", "C", "Si", "Si", "Si", "Si", "Si", "Si", "Si", "Si", "C", "C", "C", "C", "C", "C", "C", "C", "Si", "Si", "Si", "Si", "Si", "Si", "Si", "Si", "C", "C", "C", "C", "C", "C", "C", "C", "Si", "Si", "Si", "Si", "Si", "Si", "Si", "Si", "Nb", "Nb", "Nb", "Nb", "Nb", "Nb", "Au", "Nb", "Au", "Nb", "Au", "Nb", "Nb", "Nb", "Nb", "Nb", "Au", "Nb", "Nb", "Nb", "Nb", "Au", "Nb", "Nb", "Au", "Nb", "Nb", "Nb", "Nb", "Au", "Nb", "Nb", "Au", "Nb"], "cartesian_positions_angstrom": [[-9.166, 2.18, -14.66], [-0.19, 0.765, -14.631], [-9.252, 4.814, -14.624], [-3.12, 0.685, -14.685], [-6.202, 0.77, -14.547], [-1.796, 3.386, -14.331], [-6.798, 3.465, -13.538], [-11.797, 3.642, -12.694], [-10.595, 0.982, -12.682], [-4.414, 2.186, -12.653], [-4.449, 4.821, -12.33], [-1.55, 0.722, -12.17], [-7.56, 0.814, -12.146], [-9.131, 3.613, -12.002], [-2.161, 3.315, -11.956], [-6.099, 0.014, -10.469], [-0.043, 5.301, -10.437], [-10.757, 2.706, -10.435], [-7.727, 2.592, -10.428], [-4.61, 2.722, -10.412], [-9.15, 5.272, -10.403], [-3.061, 0.011, -10.361], [-1.572, 2.636, -10.3], [-12.261, 1.776, -9.827], [-6.128, 1.794, -9.826], [-10.785, 4.464, -9.811], [-9.246, 1.728, -9.79], [-7.601, 4.381, -9.781], [-3.139, 1.778, -9.721], [-4.61, 4.448, -9.707], [-1.531, 4.442, -9.69], [-12.3, 1.774, -7.907], [-10.764, 4.447, -7.903], [-6.155, 1.775, -7.899], [-9.241, 1.761, -7.894], [-7.67, 4.42, -7.888], [-3.09, 1.78, -7.838], [-4.613, 4.449, -7.839], [-1.539, 4.443, -7.829], [-9.228, 3.544, -7.271], [-7.689, 0.88, -7.267], [-12.292, 3.548, -7.248], [-10.771, 0.884, -7.251], [-1.536, 0.901, -7.235], [-6.15, 3.538, -7.235], [-4.627, 0.896, -7.224], [-3.078, 3.553, -7.212], [-12.297, 3.55, -5.354], [-1.534, 0.894, -5.346], [-9.228, 3.549, -5.368], [-10.768, 0.886, -5.356], [-6.151, 3.547, -5.346], [-7.69, 0.884, -5.365], [-3.077, 3.554, -5.332], [-4.619, 0.89, -5.338], [-10.761, 4.439, -4.728], [-12.299, 1.777, -4.722], [-7.692, 4.437, -4.731], [-9.227, 1.773, -4.733], [-4.617, 4.44, -4.718], [-6.158, 1.773, -4.721], [-1.533, 4.441, -4.724], [-3.076, 1.776, -4.719], [-10.765, 4.44, -2.836], [-12.303, 1.776, -2.836], [-7.69, 4.44, -2.836], [-9.227, 1.776, -2.836], [-4.614, 4.44, -2.836], [-6.152, 1.776, -2.836], [-1.538, 4.44, -2.836], [-3.076, 1.776, -2.836], [-9.227, 5.327, -2.205], [-10.765, 2.664, -2.205], [-6.152, 5.327, -2.205], [-7.69, 2.664, -2.205], [-3.076, 5.327, -2.205], [-4.614, 2.664, -2.205], [0.0, 0.0, -2.205], [-1.538, 2.664, -2.205], [-9.227, 5.327, -0.312], [-10.765, 2.664, -0.312], [-6.152, 5.327, -0.312], [-7.69, 2.664, -0.312], [-3.076, 5.327, -0.312], [-4.614, 2.664, -0.312], [0.0, 0.0, -0.312], [-1.538, 2.664, -0.312], [-10.765, 4.44, 0.312], [-12.303, 1.776, 0.312], [-7.69, 4.44, 0.312], [-9.227, 1.776, 0.312], [-4.614, 4.44, 0.312], [-6.152, 1.776, 0.312], [-1.538, 4.44, 0.312], [-3.076, 1.776, 0.312], [-10.765, 4.44, 2.199], [-12.303, 1.776, 2.199], [-7.69, 4.44, 2.199], [-9.227, 1.776, 2.199], [-4.614, 4.44, 2.199], [-6.152, 1.776, 2.199], [-1.538, 4.44, 2.199], [-3.076, 1.776, 2.199], [-12.303, 3.552, 2.83], [-1.538, 0.888, 2.83], [-9.227, 3.552, 2.83], [-10.765, 0.888, 2.83], [-6.152, 3.552, 2.83], [-7.69, 0.888, 2.83], [-3.076, 3.552, 2.83], [-4.614, 0.888, 2.83], [-12.3, 3.554, 4.726], [-1.539, 0.889, 4.73], [-9.224, 3.549, 4.731], [-10.762, 0.889, 4.729], [-6.153, 3.554, 4.733], [-7.688, 0.889, 4.735], [-3.077, 3.552, 4.729], [-4.615, 0.891, 4.734], [-10.759, 4.44, 5.344], [-12.301, 1.778, 5.339], [-7.693, 4.44, 5.353], [-9.226, 1.774, 5.354], [-4.614, 4.441, 5.344], [-6.154, 1.781, 5.35], [-1.538, 4.437, 5.341], [-3.075, 1.777, 5.348], [-12.299, 1.776, 7.229], [-1.536, 4.432, 7.237], [-10.753, 4.437, 7.237], [-4.615, 4.447, 7.245], [-6.156, 1.792, 7.254], [-3.074, 1.777, 7.256], [-9.226, 1.773, 7.259], [-7.698, 4.445, 7.261], [-12.294, 5.324, 7.835], [-6.157, 0.014, 7.849], [-3.067, 5.321, 7.859], [-4.614, 2.675, 7.871], [-1.522, 2.657, 7.87], [-10.766, 2.663, 7.86], [-7.702, 2.672, 7.889], [-9.238, 5.331, 7.898], [-12.284, 5.314, 9.707], [-6.163, 0.034, 9.749], [-3.063, 5.312, 9.768], [-10.77, 2.66, 9.758], [-4.621, 2.685, 9.784], [-1.507, 2.642, 9.777], [-7.717, 2.687, 9.812], [-9.247, 0.009, 9.828], [-4.633, 4.494, 10.363], [-3.064, 1.761, 10.352], [-1.484, 4.43, 10.366], [-6.175, 1.79, 10.372], [-12.256, 1.722, 10.404], [-7.673, 4.481, 10.405], [-10.805, 4.407, 10.425], [-9.271, 1.798, 10.454], [-4.647, 2.778, 12.271], [-1.53, 2.529, 12.32], [-2.967, 5.18, 12.365], [-7.638, 2.786, 12.425], [-9.222, 5.255, 12.439], [-6.099, 0.206, 12.63], [-12.17, 5.011, 12.75], [-10.864, 2.418, 12.828], [-3.42, 1.786, 14.269], [-8.702, 1.789, 14.595], [-7.402, 4.474, 14.87], [-4.294, 4.528, 14.803], [-10.335, 4.585, 14.849], [-1.055, 3.407, 14.909], [-1.043, 0.743, 14.974], [-6.115, 1.872, 15.288], [-11.102, 1.963, 16.003], [-3.848, 1.941, 16.816], [-11.763, 4.599, 17.107], [-8.644, 3.251, 17.223], [-8.658, 0.575, 17.161], [-2.515, 4.606, 17.125], [-5.567, 4.566, 17.094], [-1.303, 1.93, 17.762], [-6.284, 1.9, 18.268], [-11.19, 1.938, 18.83], [-6.959, 4.582, 19.413], [-3.751, 3.258, 19.401], [-3.785, 0.571, 19.43], [-9.981, 4.6, 19.413], [-0.729, 4.61, 19.467], [-8.774, 1.939, 19.992], [-1.298, 1.935, 20.636], [-6.358, 1.923, 21.096]]}, "structure_relaxed_in_r2scan": {"lattice_angstrom": [[0.0, 5.327, 0.0], [-12.303, 0.0, 0.0], [-2.036, -1.572, 36.356]], "species": ["Nb", "Nb", "Nb", "Au", "Nb", "Nb", "Au", "Nb", "Au", "Nb", "Nb", "Nb", "Nb", "Nb", "Si", "C", "C", "C", "C", "C", "C", "C", "C", "Si", "Si", "Si", "Si", "Si", "Si", "Si", "Si", "C", "C", "C", "C", "C", "C", "C", "C", "Si", "Si", "Si", "Si", "Si", "Si", "Si", "Si", "C", "C", "C", "C", "C", "C", "C", "C", "Si", "Si", "Si", "Si", "Si", "Si", "Si", "Si", "C", "C", "C", "C", "C", "C", "C", "C", "Si", "Si", "Si", "Si", "Si", "Si", "Si", "Si", "C", "C", "C", "C", "C", "C", "C", "C", "Si", "Si", "Si", "Si", "Si", "Si", "Si", "Si", "C", "C", "C", "C", "C", "C", "C", "C", "Si", "Si", "Si", "Si", "Si", "Si", "Si", "Si", "C", "C", "C", "C", "C", "C", "C", "C", "Si", "Si", "Si", "Si", "Si", "Si", "Si", "Si", "C", "C", "C", "C", "C", "C", "C", "C", "Si", "Si", "Si", "Si", "Si", "Si", "Si", "Si", "C", "C", "C", "C", "C", "C", "C", "C", "Si", "Si", "Si", "Si", "Si", "Si", "Si", "Si", "Nb", "Nb", "Nb", "Nb", "Nb", "Nb", "Au", "Nb", "Au", "Nb", "Au", "Nb", "Nb", "Nb", "Nb", "Nb", "Au", "Nb", "Nb", "Nb", "Nb", "Au", "Nb", "Nb", "Au", "Nb", "Nb", "Nb", "Nb", "Au", "Nb", "Nb", "Au", "Nb"], "cartesian_positions_angstrom": [[-9.141, 2.262, -14.68], [-0.174, 0.87, -14.674], [-9.192, 4.872, -14.677], [-3.15, 0.758, -14.722], [-6.212, 0.837, -14.592], [-1.792, 3.501, -14.337], [-6.758, 3.527, -13.558], [-11.75, 3.665, -12.728], [-10.574, 1.001, -12.71], [-4.426, 2.228, -12.658], [-4.396, 4.849, -12.324], [-1.574, 0.675, -12.192], [-7.526, 0.794, -12.134], [-9.132, 3.663, -12.008], [-2.161, 3.272, -11.974], [-6.094, 0.025, -10.462], [-0.042, 5.294, -10.44], [-10.765, 2.697, -10.449], [-7.727, 2.602, -10.421], [-4.608, 2.708, -10.391], [-9.148, 5.284, -10.395], [-3.049, 0.004, -10.366], [-1.57, 2.634, -10.308], [-12.261, 1.771, -9.835], [-6.131, 1.802, -9.812], [-10.786, 4.454, -9.815], [-9.241, 1.737, -9.794], [-7.604, 4.388, -9.788], [-3.132, 1.772, -9.718], [-4.603, 4.444, -9.712], [-1.521, 4.437, -9.69], [-12.302, 1.768, -7.91], [-10.764, 4.444, -7.901], [-6.157, 1.774, -7.889], [-9.243, 1.762, -7.891], [-7.668, 4.422, -7.887], [-3.091, 1.772, -7.836], [-4.615, 4.445, -7.843], [-1.54, 4.434, -7.83], [-9.226, 3.544, -7.276], [-7.693, 0.881, -7.268], [-12.29, 3.541, -7.254], [-10.772, 0.882, -7.256], [-1.536, 0.894, -7.239], [-6.152, 3.537, -7.235], [-4.628, 0.892, -7.224], [-3.08, 3.548, -7.218], [-12.298, 3.545, -5.354], [-1.536, 0.89, -5.345], [-9.228, 3.548, -5.366], [-10.769, 0.884, -5.354], [-6.152, 3.545, -5.342], [-7.693, 0.882, -5.361], [-3.078, 3.552, -5.333], [-4.62, 0.886, -5.336], [-10.763, 4.436, -4.732], [-12.301, 1.773, -4.725], [-7.693, 4.436, -4.732], [-9.229, 1.772, -4.735], [-4.617, 4.437, -4.719], [-6.158, 1.77, -4.723], [-1.534, 4.439, -4.727], [-3.078, 1.774, -4.721], [-10.765, 4.44, -2.836], [-12.303, 1.776, -2.836], [-7.69, 4.44, -2.836], [-9.227, 1.776, -2.836], [-4.614, 4.44, -2.836], [-6.152, 1.776, -2.836], [-1.538, 4.44, -2.836], [-3.076, 1.776, -2.836], [-9.227, 5.327, -2.205], [-10.765, 2.664, -2.205], [-6.152, 5.327, -2.205], [-7.69, 2.664, -2.205], [-3.076, 5.327, -2.205], [-4.614, 2.664, -2.205], [0.0, 0.0, -2.205], [-1.538, 2.664, -2.205], [-9.227, 5.327, -0.312], [-10.765, 2.664, -0.312], [-6.152, 5.327, -0.312], [-7.69, 2.664, -0.312], [-3.076, 5.327, -0.312], [-4.614, 2.664, -0.312], [0.0, 0.0, -0.312], [-1.538, 2.664, -0.312], [-10.765, 4.44, 0.312], [-12.303, 1.776, 0.312], [-7.69, 4.44, 0.312], [-9.227, 1.776, 0.312], [-4.614, 4.44, 0.312], [-6.152, 1.776, 0.312], [-1.538, 4.44, 0.312], [-3.076, 1.776, 0.312], [-10.765, 4.44, 2.199], [-12.303, 1.776, 2.199], [-7.69, 4.44, 2.199], [-9.227, 1.776, 2.199], [-4.614, 4.44, 2.199], [-6.152, 1.776, 2.199], [-1.538, 4.44, 2.199], [-3.076, 1.776, 2.199], [-12.303, 3.552, 2.83], [-1.538, 0.888, 2.83], [-9.227, 3.552, 2.83], [-10.765, 0.888, 2.83], [-6.152, 3.552, 2.83], [-7.69, 0.888, 2.83], [-3.076, 3.552, 2.83], [-4.614, 0.888, 2.83], [-12.3, 3.555, 4.722], [-1.54, 0.888, 4.728], [-9.222, 3.548, 4.726], [-10.761, 0.889, 4.725], [-6.152, 3.557, 4.732], [-7.685, 0.888, 4.732], [-3.077, 3.551, 4.728], [-4.614, 0.892, 4.735], [-10.755, 4.439, 5.34], [-12.301, 1.779, 5.336], [-7.693, 4.441, 5.355], [-9.222, 1.772, 5.354], [-4.612, 4.442, 5.349], [-6.152, 1.784, 5.353], [-1.537, 4.436, 5.342], [-3.074, 1.778, 5.355], [-12.297, 1.776, 7.217], [-1.535, 4.431, 7.233], [-10.749, 4.435, 7.224], [-4.611, 4.447, 7.248], [-6.154, 1.795, 7.253], [-3.071, 1.779, 7.263], [-9.221, 1.771, 7.252], [-7.697, 4.446, 7.259], [-12.286, 5.322, 7.826], [-6.156, 0.016, 7.849], [-3.062, 5.322, 7.866], [-4.612, 2.677, 7.884], [-1.513, 2.655, 7.877], [-10.763, 2.66, 7.853], [-7.702, 2.674, 7.895], [-9.237, 5.33, 7.904], [-12.272, 5.308, 9.681], [-6.161, 0.043, 9.731], [-3.055, 5.321, 9.77], [-10.768, 2.653, 9.73], [-4.62, 2.698, 9.794], [-1.488, 2.64, 9.783], [-7.715, 2.696, 9.807], [-9.244, 0.01, 9.83], [-4.639, 4.524, 10.384], [-3.054, 1.769, 10.374], [-1.461, 4.436, 10.37], [-6.178, 1.794, 10.381], [-12.227, 1.7, 10.422], [-7.663, 4.493, 10.43], [-10.806, 4.388, 10.433], [-9.277, 1.805, 10.472], [-4.636, 2.788, 12.245], [-1.547, 2.523, 12.308], [-2.955, 5.164, 12.359], [-7.651, 2.789, 12.426], [-9.238, 5.225, 12.462], [-6.104, 0.262, 12.651], [-12.195, 4.998, 12.681], [-10.829, 2.394, 12.869], [-3.472, 1.747, 14.273], [-8.688, 1.735, 14.6], [-7.425, 4.391, 14.845], [-4.322, 4.502, 14.798], [-10.446, 4.583, 14.862], [-1.12, 3.395, 14.876], [-1.062, 0.728, 14.959], [-6.124, 1.813, 15.326], [-11.114, 1.996, 16.014], [-3.813, 1.963, 16.838], [-11.826, 4.605, 17.134], [-8.66, 3.238, 17.212], [-8.668, 0.561, 17.097], [-2.525, 4.617, 17.15], [-5.609, 4.569, 17.092], [-1.294, 1.942, 17.759], [-6.298, 1.893, 18.265], [-11.172, 1.944, 18.843], [-6.978, 4.568, 19.402], [-3.768, 3.214, 19.414], [-3.813, 0.555, 19.432], [-9.986, 4.638, 19.396], [-0.73, 4.596, 19.472], [-8.794, 1.942, 19.953], [-1.308, 1.946, 20.646], [-6.378, 1.94, 21.089]]}}], "notes_on_the_results": {"notes": ["the search could add or remove atoms at the chemical potentials given, as if from a reservoir, and the interface energy includes what that gained; had the two crystals been their only source, with pure elements left over, the same cells would give 1.79 J/m², or less if those elements reacted in turn"]}, "run_times": ["structure search with the learned potential PET-MAD (193 atoms): 881 s on 16 vCPUs (AMD EPYC).", "r²SCAN relaxation in our DFT code (193 atoms): 318 s on 16 vCPUs (AMD EPYC).", "r²SCAN single point in our DFT code (193 atoms): 1,099 s on 16 vCPUs (Intel Xeon)."]}